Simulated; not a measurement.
{"film": "amorphous In–Ga–Zn oxide (In:Ga:Zn = 2:1:2)", "defect": "an oxygen vacancy", "method": "Plane-wave PAW DFT in VASP 6.6.1, with the potentials In_d, Ga_d_GW, Zn, O and H, at 450 eV, in a periodic amorphous cell of about 72 metal atoms, made self-consistent at the one k-point (¼, ¼, ¼). Each run begins with a rough one in PBEsol, which in a charged cell gives a BRMIX warning, as it starts from neutral atoms. Every run is a single point at a structure that r²SCAN relaxed in our DFT code, in a cell that a learned potential had quenched. A defect's structure is a minimum from a search about one site. It needn't be the lowest there, nor its charge the stable one. The cell has one defect for about 100 O, and a uniform background cancels any charge. Its O are matched to the perfect film's by the least movement, which also names any vacant site, and a distance from the defect is from the nearest of that site and its H. The O K edge is the absorption of X-rays by one O's 1s electron, in the dipole approximation, as the mean of three polarisations. The cell is made self-consistent, without spin, with a whole 1s electron or half of one taken from that O and from the cell, in the meta-GGA r²SCAN or LAK. With that density held, the empty levels are found at four special k-points. A line's energy is its level, plus the cost in total energy of the whole hole in the same functional, plus one constant for each method, which puts crystalline ZnO's highest peak at 537.6 eV, the median of seven published spectra, which span 1.1 eV. Lines are Gaussians, 1 eV wide at half height, and there are no vibrations or excitations of a second electron. Everything is for 528 to 548 eV. The edge is where the cross-section first reaches 0.25 Mb, the mean energy is weighted by it, and a peak is a maximum that stands out by 3% of the highest. An initial-state shift is the depth of r²SCAN's 1s level with no hole, less the mean in the perfect cell. For that, the levels of the half of the atoms that lie furthest from the defect are aligned with the perfect cell's. The O is the hydroxyl's, or at a vacancy the one within 4 Å whose level the vacancy changes most, up or down. It's compared with the O at the same site of the perfect film. A film's spectrum would be the mean over all its O. The initial-state shifts aren't corrected for the charged defect's periodic images or background. In, Ga and Zn count as bonded to O within 2.65, 2.35 and 2.5 Å, and to H within 2.45, 2.2 and 2.25, and H to O within 1.3.", "film's_making": "The film is modelled by 7 cubic, periodic and stoichiometric cells of 161 atoms, with no surface and no hydrogen of their own. A learned potential cooled each from a melt, at 10 K/ps from 1,900 to 700 K, at no pressure. 1 more of this film's cells was dropped for beginning to crystallise. r²SCAN relaxed the cells to zero pressure, though a cube keeps a shear stress of about 1 GPa, and aged them: it put a vacancy (neutral, and +2) or a proton at each O, or a hydride beside each metal atom, relaxed, undid that and relaxed again, and kept any form that was over 0.04 eV lower with no O–O or metal–metal bond. A wider search can still find lower ones. A sputtered or ALD film isn't made so, and its structure may differ.", "known_errors": "At three sites in r²SCAN with a whole hole, a 3×3×3 mesh in place of the four k-points changed the cross-section by 1% on average, and moved the edge and peaks by at most 0.1 eV, though a faint peak can come or go. No larger cell was tried, and no second code has repeated a spectrum.", "lab_check": "Six measured peaks of crystalline β-Ga₂O₃, In₂O₃ and Mg(OH)₂ were compared with our nearest ones. On the scale that we had fixed beforehand, from the highest peaks of ZnO and MgO, r²SCAN's with a whole hole were 1.0 eV off on average, or 30% of the peaks' spacing, which misses our bar of 15%. That matched different peaks of MgO, so after seeing the spectra we set the scale here on ZnO alone. On it the miss is 0.5 eV (15%) with a whole hole in either functional, which is no fresh test. Half a hole does as well on the oxides, but gives no separate first peak in the hydroxide. The heights weren't checked, and we found no measured spectrum of a film like these or of a defect.", "series": "O K edges: oxygen vacancies in amorphous In–Ga–Zn oxide (In:Ga:Zn = 2:1:2)", "cell": {"name": "cell 3, site 140", "atoms_with_no_defect": "In28 Ga14 Zn28 O91", "side_Å": 12.62, "film's_density_g/cm³": 6.03}, "charge": "+2", "metals_about_the_vacant_site_in_the_perfect_film": "In2Zn2", "atoms_within_4_Å_of_the_defect_or_described_below,_by_their_numbers_in_this_cell,_xyz_in_Å": "the vacant site: 0.00 0.00 0.00; Zn 46: -1.00 1.21 0.84; O 88: -1.86 0.37 -0.67; In 11: 0.30 -2.04 0.95; O 152: 1.10 0.65 -2.00; O 93: 0.24 2.72 0.43; O 113: -0.04 0.91 2.64; O 102: -1.57 -2.36 0.25; Zn 47: 1.74 2.14 -0.81; In 7: -1.16 0.23 -2.68; O 77: 1.89 -1.32 2.01; O 83: 1.83 -2.30 -1.05; Zn 61: 2.66 -0.59 -1.63; O 92: 2.69 1.71 0.90; Zn 58: 3.24 -0.05 1.45; O 107: -2.75 1.32 1.85; In 8: -3.58 -0.32 0.31; O 135: -0.94 -2.02 -2.85; In 23: 1.38 2.52 2.38; O 84: -0.76 -2.24 2.89; Zn 69: 1.25 -0.35 3.56", "O": "atom 88", "is": "the most changed O within 4 Å", "neighbours_(and_how_many_O_each_metal_has)": "Zn at 1.93 Å (4 O), In at 2.09 Å (5 O), In at 2.14 Å (6 O)", "from_the_defect_Å": 2.01, "in_the_perfect_film": "Zn at 2.00 Å (4 O), In at 2.05 Å (6 O), In at 2.09 Å (5 O)", "moved_from_there_Å": 0.94, "initial-state_shift_in_r²SCAN_eV": -0.09, "of_which_the_change_from_the_perfect_film_eV": 0.46, "absorption_in_the_perfect_film": {"cross-section_in_Mb_at_every_0.5_eV_from_528_eV": {"r²SCAN, whole hole": "0.00 0.00 0.00 0.01 0.05 0.13 0.30 0.53 0.65 0.62 0.63 0.70 0.64 0.55 0.55 0.58 0.65 0.75 0.77 0.72 0.71 0.69 0.66 0.59 0.53 0.51 0.48 0.44 0.38 0.35 0.36 0.36 0.37 0.36 0.35 0.38 0.39 0.40 0.40 0.39 0.40", "r²SCAN, half a hole": "0.00 0.00 0.01 0.04 0.11 0.21 0.36 0.52 0.63 0.71 0.80 0.79 0.67 0.58 0.58 0.64 0.74 0.85 0.85 0.84 0.86 0.86 0.81 0.74 0.69 0.67 0.62 0.52 0.46 0.45 0.44 0.44 0.42 0.40 0.42 0.44 0.46 0.45 0.42 0.43 0.45", "LAK, whole hole": "0.00 0.00 0.00 0.01 0.05 0.14 0.32 0.54 0.64 0.61 0.66 0.72 0.63 0.56 0.55 0.58 0.65 0.74 0.73 0.67 0.66 0.64 0.62 0.56 0.50 0.49 0.47 0.43 0.37 0.34 0.35 0.36 0.36 0.35 0.36 0.39 0.40 0.40 0.39 0.38 0.39"}, "peaks_in_eV_(and_Mb)": {"r²SCAN, whole hole": "532.1 (0.66), 533.5 (0.70), 536.8 (0.78)", "r²SCAN, half a hole": "533.2 (0.81), 538.3 (0.86), 546.0 (0.46)", "LAK, whole hole": "532.0 (0.64), 533.4 (0.72), 536.7 (0.75), 546.2 (0.40)"}, "edge_eV": {"r²SCAN, whole hole": 530.87, "r²SCAN, half a hole": 530.65, "LAK, whole hole": 530.82}, "mean_energy_eV": {"r²SCAN, whole hole": 538.44, "r²SCAN, half a hole": 538.51, "LAK, whole hole": 538.4}}, "absorption_with_the_defect": {"cross-section_in_Mb_at_every_0.5_eV_from_528_eV": {"r²SCAN, whole hole": "0.00 0.00 0.00 0.00 0.02 0.08 0.30 0.71 0.91 0.79 0.64 0.67 0.72 0.67 0.60 0.52 0.47 0.50 0.61 0.70 0.65 0.58 0.61 0.61 0.53 0.45 0.40 0.43 0.46 0.50 0.51 0.47 0.41 0.39 0.36 0.33 0.33 0.36 0.37 0.35 0.32", "r²SCAN, half a hole": "0.00 0.00 0.00 0.01 0.06 0.17 0.41 0.71 0.85 0.82 0.77 0.82 0.82 0.79 0.71 0.58 0.55 0.64 0.77 0.79 0.71 0.72 0.77 0.74 0.63 0.54 0.52 0.54 0.56 0.60 0.59 0.54 0.49 0.45 0.40 0.38 0.41 0.44 0.42 0.37 0.35", "LAK, whole hole": "0.00 0.00 0.00 0.00 0.02 0.11 0.39 0.81 0.87 0.73 0.62 0.69 0.73 0.65 0.58 0.49 0.46 0.50 0.61 0.68 0.62 0.55 0.57 0.57 0.50 0.43 0.40 0.42 0.45 0.48 0.50 0.46 0.40 0.38 0.35 0.32 0.32 0.35 0.35 0.34 0.31"}, "peaks_in_eV_(and_Mb)": {"r²SCAN, whole hole": "532.0 (0.91), 533.9 (0.72), 537.5 (0.70), 539.2 (0.62), 542.9 (0.52), 547.0 (0.37)", "r²SCAN, half a hole": "532.1 (0.86), 533.7 (0.83), 537.3 (0.80), 539.0 (0.77), 542.7 (0.60), 546.6 (0.44)", "LAK, whole hole": "531.8 (0.90), 533.8 (0.74), 537.5 (0.68), 539.2 (0.58), 542.9 (0.50), 546.9 (0.35)"}, "edge_eV": {"r²SCAN, whole hole": 530.93, "r²SCAN, half a hole": 530.7, "LAK, whole hole": 530.81}, "mean_energy_eV": {"r²SCAN, whole hole": 538.3, "r²SCAN, half a hole": 538.35, "LAK, whole hole": 538.2}}, "change_from_the_perfect_film_eV": {"edge": {"r²SCAN, whole hole": 0.06, "r²SCAN, half a hole": 0.05, "LAK, whole hole": -0.02}, "mean energy": {"r²SCAN, whole hole": -0.14, "r²SCAN, half a hole": -0.16, "LAK, whole hole": -0.2}}, "run_times": ["r²SCAN ground state, with core levels and field gradients, in VASP, 2 runs (160 to 161 atoms): 564 to 594 s each on 16 vCPUs (AMD EPYC).", "r²SCAN single point with a core hole, and its absorption at that density, in VASP, 2 runs (160 to 161 atoms): 1,304 to 1,837 s each on 16 vCPUs (Intel Xeon).", "r²SCAN single point with half a core hole, and its absorption at that density, in VASP, 2 runs (160 to 161 atoms): 1,945 to 2,394 s each on 16 vCPUs (AMD EPYC, Intel Xeon).", "LAK single point with a core hole, and its absorption at that density, in VASP, 2 runs (160 to 161 atoms): 1,957 to 2,735 s each on 16 vCPUs (AMD EPYC).", "LAK ground state, with core levels and field gradients, in VASP, 2 runs (160 to 161 atoms): 516 to 985 s each on 16 vCPUs (AMD EPYC, Intel Xeon)."]}